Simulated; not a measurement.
{"series": "added X (8.9 per nm², or 3/4 for each (1×1) cell of the unreconstructed face), on bare Au(100)", "what_changes": "the halogen X", "about": "These values are gathered from the members' own records, and the series may have further members that aren't given here. A pair of members is compared in the methods that have both. The methods disagree on it if two put it in opposite orders, each by more than any stated margin, and it's otherwise too close to tell if one is within that margin. Signs are counted likewise. A percentage is null where the mean size is within the margin. Agreement between methods doesn't show that they're right.", "quantities": [{"quantity": "the mean energy of 1/2 X₂(g) → X(surface), in eV", "methods_and_checks": ["r²SCAN+rVV10, on the lowest structures that a search on learned potentials and DFT's relaxations found. A mean or a change counts from the starting surface. RPBE and rev-vdW-DF2 are single points on the r²SCAN+rVV10 structures and lattice, and of those only rev-vdW-DF2 has dispersion. The cell keeps the untreated lattice, so a modified layer can be strained. Energies have no zero-point, thermal or spin–orbit terms, and none is a barrier. Against measurements, r²SCAN+rVV10 overbound atoms on metals by a mean 12% of their bonds (28% for halogens), where RPBE erred by 5%, and its shifts of levels were off by 38%. Both missed our marks."], "members": [{"member": "F", "note": "Back bonds broken in the cell: 18. Added atoms that lie beneath a neighbour: 0. Atoms other than H, N, O, S and halogens that lie over 1.2 Å from the starting places that they best match: 3 Au (up to 1.9 Å; 3 lifted by over 1.5 Å, and at most 1.9).", "r²SCAN+rVV10": -1.99, "RPBE": -1.5, "rev-vdW-DF2": -1.76}, {"member": "Cl", "note": "Back bonds broken in the cell: 7. Added atoms that lie beneath a neighbour: 1. Atoms other than H, N, O, S and halogens that lie over 1.2 Å from the starting places that they best match: 1 Au (up to 3.5 Å; 1 lifted by over 1.5 Å, and at most 3.2).", "r²SCAN+rVV10": -1.17, "RPBE": -0.51, "rev-vdW-DF2": -0.96}, {"member": "Br", "note": "Back bonds broken in the cell: 14. Added atoms that lie beneath a neighbour: 2. Atoms other than H, N, O, S and halogens that lie over 1.2 Å from the starting places that they best match: 2 Au (up to 4.0 Å; 2 lifted by over 1.5 Å, and at most 3.7).", "r²SCAN+rVV10": -1.12, "RPBE": -0.46, "rev-vdW-DF2": -0.92}, {"member": "I", "note": "Back bonds broken in the cell: 16. Added atoms that lie beneath a neighbour: 4. Atoms other than H, N, O, S and halogens that lie over 1.2 Å from the starting places that they best match: 2 Au (up to 6.2 Å; 2 lifted by over 1.5 Å, and at most 4.2). Of the added I, two lie only 3.25 Å apart, against 2.67 in I₂(g). That is beyond our limit for a bond, and they may be partly bonded or only crowded.", "r²SCAN+rVV10": -0.99, "RPBE": -0.34, "rev-vdW-DF2": -0.84}], "agreement": {"margin": 0.03, "all methods": {"on_each_member's_sign": {"agree": 4, "disagree": 0}, "on_each_pair's_order": {"agree": 6, "disagree": 0}}, "RPBE against r²SCAN+rVV10": {"on_each_member's_sign": {"agree": 4, "disagree": 0}, "on_each_pair's_order": {"agree": 6, "disagree": 0}, "mean_difference": 0.615, "mean_absolute_difference_as_percent_of_the_mean_size": 46.7, "mean_absolute_difference_in_changes_between_members_as_percent_of_their_mean_size": 17.0}, "rev-vdW-DF2 against r²SCAN+rVV10": {"on_each_member's_sign": {"agree": 4, "disagree": 0}, "on_each_pair's_order": {"agree": 6, "disagree": 0}, "mean_difference": 0.198, "mean_absolute_difference_as_percent_of_the_mean_size": 15.0, "mean_absolute_difference_in_changes_between_members_as_percent_of_their_mean_size": 8.2}}}, {"quantity": "the change of the work function, in eV", "methods_and_checks": ["r²SCAN+rVV10, on the lowest structures that a search on learned potentials and DFT's relaxations found. A mean or a change counts from the starting surface. RPBE and rev-vdW-DF2 are single points on the r²SCAN+rVV10 structures and lattice, and of those only rev-vdW-DF2 has dispersion. The cell keeps the untreated lattice, so a modified layer can be strained. Energies have no zero-point, thermal or spin–orbit terms, and none is a barrier. Against measurements, r²SCAN+rVV10 overbound atoms on metals by a mean 12% of their bonds (28% for halogens), where RPBE erred by 5%, and its shifts of levels were off by 38%. Both missed our marks. A rebuilt layer's shift of levels depends on the structure that its search ended in, which all the methods share. In 76 such layers a second search moved it by a mean 22% (0.24 eV) in r²SCAN+rVV10, and by up to 2 eV, with a change of sign. It moved 78 plain overlayers' shifts by a mean 4%, and seven of those by 0.05 to 0.5 eV."], "members": [{"member": "F", "r²SCAN+rVV10": 1.62, "RPBE": 1.56, "rev-vdW-DF2": 1.51}, {"member": "Cl", "r²SCAN+rVV10": 1.74, "RPBE": 1.69, "rev-vdW-DF2": 1.51}, {"member": "Br", "r²SCAN+rVV10": 1.06, "RPBE": 1.02, "rev-vdW-DF2": 0.83}, {"member": "I", "r²SCAN+rVV10": 0.86, "RPBE": 0.82, "rev-vdW-DF2": 0.59}], "agreement": {"margin": 0.03, "all methods": {"on_each_member's_sign": {"agree": 4, "disagree": 0}, "on_each_pair's_order": {"agree": 5, "disagree": 0, "too_close_to_tell": 1}}, "RPBE against r²SCAN+rVV10": {"on_each_member's_sign": {"agree": 4, "disagree": 0}, "on_each_pair's_order": {"agree": 6, "disagree": 0}, "mean_difference": -0.0475, "mean_absolute_difference_as_percent_of_the_mean_size": 3.6, "mean_absolute_difference_in_changes_between_members_as_percent_of_their_mean_size": 2.2}, "rev-vdW-DF2 against r²SCAN+rVV10": {"on_each_member's_sign": {"agree": 4, "disagree": 0}, "on_each_pair's_order": {"agree": 5, "disagree": 0, "too_close_to_tell": 1}, "mean_difference": -0.21, "mean_absolute_difference_as_percent_of_the_mean_size": 15.9, "mean_absolute_difference_in_changes_between_members_as_percent_of_their_mean_size": 15.0}}}, {"quantity": "the energy to take off AuX₂(g), in eV", "methods_and_checks": ["r²SCAN+rVV10. Each value is one local removal from the lowest structure that a search found, with ligands from within 5 Å. What stays behind was only relaxed, so a value is an upper bound, and can jump by several eV between members with the atom that was within reach and how well its hole heals. All the methods share those structures, so their agreement doesn't make such a jump a trend in etching. None has been checked against a measurement. RPBE and rev-vdW-DF2 are single points on the r²SCAN+rVV10 structures and lattice, and of those only rev-vdW-DF2 has dispersion. The cell keeps the untreated lattice, so a modified layer can be strained. Energies have no zero-point, thermal or spin–orbit terms, and none is a barrier."], "members": [{"member": "F", "note": "Bonds cut: 2 Au–Au. It had 2 of its 2 ligands already.", "r²SCAN+rVV10": 2.94, "RPBE": 1.08, "rev-vdW-DF2": 2.36}, {"member": "Br", "note": "Bonds cut: 2 Au–Br. It had 2 of its 2 ligands already.", "r²SCAN+rVV10": 1.97, "RPBE": 0.61, "rev-vdW-DF2": 1.64}, {"member": "I", "note": "Bonds cut: 2 Au–I. It had 2 of its 2 ligands already.", "r²SCAN+rVV10": 1.61, "RPBE": -0.05, "rev-vdW-DF2": 1.4}], "agreement": {"margin": 0.03, "all methods": {"on_each_member's_sign": {"agree": 2, "disagree": 1}, "on_each_pair's_order": {"agree": 3, "disagree": 0}}, "RPBE against r²SCAN+rVV10": {"on_each_member's_sign": {"agree": 2, "disagree": 1}, "on_each_pair's_order": {"agree": 3, "disagree": 0}, "mean_difference": -1.63, "mean_absolute_difference_as_percent_of_the_mean_size": 74.8, "mean_absolute_difference_in_changes_between_members_as_percent_of_their_mean_size": 37.6}, "rev-vdW-DF2 against r²SCAN+rVV10": {"on_each_member's_sign": {"agree": 3, "disagree": 0}, "on_each_pair's_order": {"agree": 3, "disagree": 0}, "mean_difference": -0.373, "mean_absolute_difference_as_percent_of_the_mean_size": 17.2, "mean_absolute_difference_in_changes_between_members_as_percent_of_their_mean_size": 27.8}}}, {"quantity": "the energy to take off AuX(g), in eV", "methods_and_checks": ["r²SCAN+rVV10. Each value is one local removal from the lowest structure that a search found, with ligands from within 5 Å. What stays behind was only relaxed, so a value is an upper bound, and can jump by several eV between members with the atom that was within reach and how well its hole heals. All the methods share those structures, so their agreement doesn't make such a jump a trend in etching. None has been checked against a measurement. RPBE and rev-vdW-DF2 are single points on the r²SCAN+rVV10 structures and lattice, and of those only rev-vdW-DF2 has dispersion. The cell keeps the untreated lattice, so a modified layer can be strained. Energies have no zero-point, thermal or spin–orbit terms, and none is a barrier."], "members": [{"member": "F", "note": "Bonds cut: 2 Au–Au and 1 Au–F. It had 1 of its 1 ligand already.", "r²SCAN+rVV10": 3.32, "RPBE": 1.59, "rev-vdW-DF2": 2.78}, {"member": "Cl", "note": "Bonds cut: 7 Au–Au and 4 Au–Cl. It had 1 of its 1 ligand, but by the net change it left 1 of those behind, and took 1 from other atoms.", "r²SCAN+rVV10": 2.85, "RPBE": 0.51, "rev-vdW-DF2": 2.27}, {"member": "Br", "note": "Bonds cut: 7 Au–Au and 1 Au–Br. It had 1 of its 1 ligand already.", "r²SCAN+rVV10": 2.89, "RPBE": 0.83, "rev-vdW-DF2": 2.43}, {"member": "I", "note": "Bonds cut: 2 Au–I. It had 1 of its 1 ligand already.", "r²SCAN+rVV10": 2.13, "RPBE": 1.16, "rev-vdW-DF2": 1.89}], "agreement": {"margin": 0.03, "all methods": {"on_each_member's_sign": {"agree": 4, "disagree": 0}, "on_each_pair's_order": {"agree": 4, "disagree": 2}}, "RPBE against r²SCAN+rVV10": {"on_each_member's_sign": {"agree": 4, "disagree": 0}, "on_each_pair's_order": {"agree": 4, "disagree": 2}, "mean_difference": -1.77, "mean_absolute_difference_as_percent_of_the_mean_size": 63.4, "mean_absolute_difference_in_changes_between_members_as_percent_of_their_mean_size": 123.0}, "rev-vdW-DF2 against r²SCAN+rVV10": {"on_each_member's_sign": {"agree": 4, "disagree": 0}, "on_each_pair's_order": {"agree": 6, "disagree": 0}, "mean_difference": -0.455, "mean_absolute_difference_as_percent_of_the_mean_size": 16.3, "mean_absolute_difference_in_changes_between_members_as_percent_of_their_mean_size": 30.5}}}, {"quantity": "the energy to take off AuX₃(g), in eV", "methods_and_checks": ["r²SCAN+rVV10. Each value is one local removal from the lowest structure that a search found, with ligands from within 5 Å. What stays behind was only relaxed, so a value is an upper bound, and can jump by several eV between members with the atom that was within reach and how well its hole heals. All the methods share those structures, so their agreement doesn't make such a jump a trend in etching. None has been checked against a measurement. RPBE and rev-vdW-DF2 are single points on the r²SCAN+rVV10 structures and lattice, and of those only rev-vdW-DF2 has dispersion. The cell keeps the untreated lattice, so a modified layer can be strained. Energies have no zero-point, thermal or spin–orbit terms, and none is a barrier."], "members": [{"member": "F", "note": "Bonds cut: 4 Au–F and 2 Au–Au. It had 2 of its 3 ligands, and took 1 from other atoms.", "r²SCAN+rVV10": 3.83, "RPBE": 1.6, "rev-vdW-DF2": 3.14}, {"member": "Cl", "note": "Bonds cut: 1 Au–Cl. It had 3 of its 3 ligands already.", "r²SCAN+rVV10": 2.1, "RPBE": 0.24, "rev-vdW-DF2": 1.78}, {"member": "Br", "note": "Bonds cut: 2 Au–Br. It had 3 of its 3 ligands already.", "r²SCAN+rVV10": 2.4, "RPBE": 0.41, "rev-vdW-DF2": 2.03}, {"member": "I", "note": "Bonds cut: 2 Au–I. It had 3 of its 3 ligands already.", "r²SCAN+rVV10": 1.98, "RPBE": 0.13, "rev-vdW-DF2": 1.75}], "agreement": {"margin": 0.03, "all methods": {"on_each_member's_sign": {"agree": 4, "disagree": 0}, "on_each_pair's_order": {"agree": 5, "disagree": 0, "too_close_to_tell": 1}}, "RPBE against r²SCAN+rVV10": {"on_each_member's_sign": {"agree": 4, "disagree": 0}, "on_each_pair's_order": {"agree": 6, "disagree": 0}, "mean_difference": -1.98, "mean_absolute_difference_as_percent_of_the_mean_size": 76.9, "mean_absolute_difference_in_changes_between_members_as_percent_of_their_mean_size": 21.7}, "rev-vdW-DF2 against r²SCAN+rVV10": {"on_each_member's_sign": {"agree": 4, "disagree": 0}, "on_each_pair's_order": {"agree": 5, "disagree": 0, "too_close_to_tell": 1}, "mean_difference": -0.403, "mean_absolute_difference_as_percent_of_the_mean_size": 15.6, "mean_absolute_difference_in_changes_between_members_as_percent_of_their_mean_size": 24.4}}}]}